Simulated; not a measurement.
{"formula": "Ga2Se3", "space_group": "Imm2", "property": "spin–orbit splittings at the band edges", "method": {"name": "r²SCAN with spin–orbit coupling", "program": "dft", "known_error": "In our tests on 11 semiconductors with no atom heavier than tellurium, r²SCAN's split-off energies were typically 5% under the measured ones (in Carrier and Wei, arXiv:cond-mat/0403409), while its gaps are usually too narrow, and its spin splittings have had only one test against measurement (Sakano et al., arXiv:1205.3005)."}, "notes": ["The bands, and so the gap, were made self-consistent with spin–orbit coupling, with no atom moved.", "Coordinates of k are in the reciprocal axes of the conventional cell."], "caution": "The crystal's structure or ground state is in some doubt; see the notes after the results.", "structure": {"cell": {"a": 3.834, "b": 11.57, "c": 5.556}, "sites": [["Ga", "4d", 0, 0.1599, 0], ["Se", "2a", 0, 0, 0.2563], ["Se", "4d", 0, 0.3412, 0.2237]], "relaxed_in": "r²SCAN+rVV10", "starting_structure": "a calculated one from the Materials Project"}, "values": {"r²SCAN_gap_without_the_coupling_eV": 1.1, "r²SCAN_gap_with_the_coupling_eV": 1.1, "valence_top_at": "near k = (0, 0.98, 0)", "conduction_bottom_at": "Γ", "valence_spin_splitting_meV": 0, "valence_spin_splitting_coefficient_α_eV_Å": "under 0.05", "conduction_spin_splitting_meV": 0, "conduction_spin_splitting_coefficient_α_eV_Å": 0.06}, "measured": ["Measured on Ga2Se3 (β, Cc): band gap 2.04 eV (77 K, indirect, electroabsorption)."], "ground_state": {"method": "r²SCAN+rVV10", "program": "dft", "energy_above_hull_meV_per_atom": 7, "magnetic_order": "none"}, "notes_on_the_results": {"notes": ["Without the coupling, neither edge is a threefold level that lies clear of the other bands, so no split-off energy is given.", "Spins at the valence edge: the band's two branches lie within 1 meV of each other. Near the zone-boundary point k = (0, 1, 0) they have no splitting that is linear in k, or one with a coefficient under 0.05 eV Å.", "Spins at the conduction edge: the band's two branches lie within 1 meV of each other. Near Γ they part by 2αk, with a linear coefficient α of 0.06 eV Å across [0 0 1] and next to nothing along it. The spins circle round the point at right angles to k, in Rashba's pattern. Their component along any one axis makes up at most 53% of their squared length, with each direction of k weighted by its splitting squared. By the same measure, Rashba's pattern makes up 100%.", "The remaining notes are on the crystal's structure and ground state.", "The crystal lies 7 meV per atom above another structure of this formula, a measured one (COD 2020137) in space group Cc.", "At its size, the gap in r²SCAN+rVV10 is typically 20 to 40% too narrow, by our tests, and can be under half the real one."]}, "run_times": {"this_property": ["r²SCAN single point, 2 runs (5 atoms): 5 s (64 k-points) and 13 s (320 k-points) on 4 vCPUs (AMD EPYC).", "r²SCAN single point with band energies, 2 runs (5 atoms, 64 k-points): 7 s (bands at 8 k-points) and 10 s (bands at 96 k-points) on 4 vCPUs (AMD EPYC).", "r²SCAN+SOC single point with band energies (5 atoms, 64 k-points, with a search for the band edges over many further k-points): 16 s on 16 vCPUs (AMD EPYC).", "Together these used 6.6 vCPU-minutes."]}}